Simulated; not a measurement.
{"material": "BiPdTe", "space_group": "P2_13 (198)", "method": "Plane-wave PAW DFT in our DFT code, on a perfect, fully ordered crystal, which may really be disordered, or stable only at another pressure or temperature. The main method, r²SCAN, relaxed it at 0 K within its space group, and searched its primitive cell for a lower electronic or magnetic state. Its Fermi surface is in r²SCAN, PBEsol, LAK (the meta-GGA of Lebeda, Aschebrock and Kümmel), HSE06 and r²SCAN with spin–orbit coupling, all from that structure and any moments, with no further search. Spin–orbit coupling is left out unless it's named. The interpolated bands were cut into sheets at a row of energies, for a thermal mean at 295 K, and Chambers's formula was summed over the electrons' semiclassical orbits on them, without magnetic breakdown. Except in any section on phonons, the scattering isn't calculated. Every state is assumed to have either the same mean free path λ or the same relaxation time, whose size then cancels from the weak-field Hall coefficient. In r²SCAN with spin–orbit coupling the sheets are the program's coarser ones, since the run with the usual ones failed. The Hall tensors for assumed scattering in r²SCAN with spin–orbit coupling, at 295 K, and any bands' parts of them, come instead from further runs, in which our own code summed the weak-field limit of Chambers's formula over the sheets' triangles, with no orbits. Those sheets were cut at the usual accuracy, though in r²SCAN with spin–orbit coupling without the program's optional refinement.", "definitions": "The Hall tensor R is that of E = (R B) × J, and is negative for electrons. Its mean is a third of its trace. The Hall density is 1/|eR|, from that mean, and counts the carriers only for a single round pocket. ρλ is the resistivity times an equal path, and its mean is that of the mean conductivity. The Hall mobility is the size of the mean R over the mean resistivity, so in an anisotropic metal it mixes directions. It's left out where the anisotropy is extreme, or puts it above the mobility for every choice of axes. The ballistic conductance is per area of the named plane. x lies along a, y in the plane of a and b, and z at right angles to both.", "tests": "Our tests, as shares of a Hall tensor's largest component (or of 0.5e-10 m³/C, if that is more), for assumed scattering: in the main method, finer meshes and sheets moved about 4,000 metals' tensors at 0 K by a median 0.3%, about one in 100 by over 10%, and the worst by 56%. Our own sum over the triangles stands in for the orbits where the usual sheets failed, where ρλ differs over tenfold between directions, or where the tensors at 0 and 295 K lie very far apart. In PBEsol, VASP with BoltzTraP2 repeated 131 cells of up to 8 atoms within a median 2.5% for equal paths and 5% for equal times, though a tenth were over about 20% off, and the worst 73%. The finer settings moved the mean transverse magnetoresistance at 100 T nm by a median 0.3% of itself and up to 20%, where it's over 0.001%. HSE06's k-mesh is twice as coarse as the others', and neither it nor the phonons' meshes were tested.", "lab_check": "Our Hall coefficients missed their lab check, which was fixed beforehand for equal paths. In 15 nonmagnetic compounds at room temperature, two of them silicides and none an aluminide, the main method's differed from the measured ones by a median 59%, with one sign wrong, and 5 of 14 elements' signs were wrong too. For equal times the compounds' differed by 57%, with no sign wrong. With the phonons' own scattering they differed by 39%, with no sign wrong, in the 14 that gave a value. Most of the measurements are of films or were read off figures, and three doubtful ones were left out. Other studies of three of our worst misses, which we looked for only afterwards, differ from those used by up to tenfold and lie nearer to ours, so these figures may overstate our errors up to twofold.", "doubts": ["Dispersion may matter to its structure, and was left out, so any weakly bound layers or chains may lie too far apart.", "Some of these results are doubtful; see the notes after them."], "with_the_phonons'_scattering": "Its phonons weren't calculated, so its stability is unchecked too.", "Hall_coefficient_at_295_K_for_assumed_scattering_1e-10_m3_C": {"r²SCAN": {"equal_mean_free_paths": 1.7, "equal_relaxation_times": -1.99}, "PBEsol": {"equal_mean_free_paths": 1.14, "equal_relaxation_times": -1.41}, "LAK": {"equal_mean_free_paths": 2.0, "equal_relaxation_times": -2.05}, "HSE06": {"equal_mean_free_paths": 2.22, "equal_relaxation_times": -1.85}, "r²SCAN with spin–orbit coupling": {"equal_mean_free_paths": 1.81, "equal_relaxation_times": -1.55}}, "its_mean_for_equal_paths": {"sign": "All 5 methods with a value have it positive, though they share that assumption.", "range_across_methods_1e-10_m3_C": 1.08, "as_percent_of_their_mean_size": 61.0, "equal_times_give_the_opposite_sign_in": ["r²SCAN", "PBEsol", "LAK", "HSE06", "r²SCAN with spin–orbit coupling"]}, "by_band_in_r²SCAN_for_equal_paths": {"about": "The bands near the Fermi level, upwards in energy, but for those with next to no part. Two that a screw axis sticks together on a face of the zone count as one.", "bands": [{"percent_of_the_conductivity": 60.6, "part_of_the_mean_Hall_coefficient_1e-10_m3_C": 7.61}, {"percent_of_the_conductivity": 39.4, "part_of_the_mean_Hall_coefficient_1e-10_m3_C": -5.91}]}, "magnetoresistance": {"about": "The rise of the resistivity in a field, in % and to no finer than 0.001, for equal paths. It depends only on the field times the path. A mean is over fields and currents along x, y and z. These values have no lab check.", "transverse_mean": {"r²SCAN": {"100 T nm": 1.8, "1000 T nm": 62.0}, "PBEsol": {"100 T nm": 1.9, "1000 T nm": 61.0}, "LAK": {"100 T nm": 1.8, "1000 T nm": 62.0}, "HSE06": {"100 T nm": 1.8, "1000 T nm": 66.0}, "r²SCAN with spin–orbit coupling": {"100 T nm": 2.0, "1000 T nm": 63.0}}, "longitudinal_mean": {"r²SCAN": {"100 T nm": 1.0, "1000 T nm": 32.0}, "PBEsol": {"100 T nm": 1.0, "1000 T nm": 33.0}, "LAK": {"100 T nm": 1.0, "1000 T nm": 32.0}, "HSE06": {"100 T nm": 1.1, "1000 T nm": 32.0}, "r²SCAN with spin–orbit coupling": {"100 T nm": 1.0, "1000 T nm": 25.0}}}, "Fermi_surface": {"r²SCAN": {"rho_lambda_1e-16_ohm_m2": 21.6, "mean_speed_1e5_m_s": 5.23, "ballistic_conductance_1e15_S_m2": {"(001)": 0.362, "(110)": 0.336, "(111)": 0.34}}, "PBEsol": {"rho_lambda_1e-16_ohm_m2": 20.7, "mean_speed_1e5_m_s": 5.27, "ballistic_conductance_1e15_S_m2": {"(001)": 0.38, "(110)": 0.353, "(111)": 0.355}}, "LAK": {"rho_lambda_1e-16_ohm_m2": 21.9, "mean_speed_1e5_m_s": 5.2, "ballistic_conductance_1e15_S_m2": {"(001)": 0.357, "(110)": 0.332, "(111)": 0.336}}, "HSE06": {"rho_lambda_1e-16_ohm_m2": 22.0, "mean_speed_1e5_m_s": 5.8, "ballistic_conductance_1e15_S_m2": {"(001)": 0.355, "(110)": 0.331, "(111)": 0.335}}, "r²SCAN with spin–orbit coupling": {"rho_lambda_1e-16_ohm_m2": 22.6, "mean_speed_1e5_m_s": 4.62, "ballistic_conductance_1e15_S_m2": {"(001)": 0.348, "(110)": 0.323, "(111)": 0.325}}}, "at_0_K": {"Hall_coefficient_1e-10_m3_C": {"r²SCAN": {"equal_mean_free_paths": 0.845, "equal_relaxation_times": -1.57}}, "largest_change_of_a_component_with_finer_meshes_and_sheets_in_r²SCAN": {"equal_mean_free_paths": {"1e-10_m3_C": 0.001, "percent_of_the_largest_component": 0.2}, "equal_relaxation_times": {"1e-10_m3_C": 0.01, "percent_of_the_largest_component": 0.6}}}, "copper_calculated_likewise": {"Hall_coefficient_at_295_K_1e-10_m3_C": {"with_the_phonons'_scattering": {"r²SCAN": -0.399, "PBEsol": -0.389, "RPBE": -0.477}, "equal_mean_free_paths": {"r²SCAN": -0.357, "PBEsol": -0.358, "LAK": -0.35, "HSE06": -0.375}, "equal_relaxation_times": {"r²SCAN": -0.452, "PBEsol": -0.453, "LAK": -0.444, "HSE06": -0.472}}, "transverse_magnetoresistance_at_100_T_nm_percent": {"r²SCAN": 0.027, "PBEsol": 0.027, "LAK": 0.027, "HSE06": 0.028}}, "structure_in_r²SCAN": {"conventional_cell": {"lengths_A": [6.7256, 6.7256, 6.7256], "angles_deg": [90.0, 90.0, 90.0]}, "primitive_vectors_A": [[6.7256, 0.0, 0.0], [0.0, 6.7256, 0.0], [0.0, 0.0, 6.7256]], "fractional_sites": [["Bi", 0.3695, 0.3695, 0.3695], ["Bi", 0.1305, 0.6305, 0.8695], ["Bi", 0.6305, 0.8695, 0.1305], ["Bi", 0.8695, 0.1305, 0.6305], ["Pd", 0.0034, 0.0034, 0.0034], ["Pd", 0.4966, 0.9966, 0.5034], ["Pd", 0.9966, 0.5034, 0.4966], ["Pd", 0.5034, 0.4966, 0.9966], ["Te", 0.6255, 0.6255, 0.6255], ["Te", 0.8745, 0.3745, 0.1255], ["Te", 0.3745, 0.1255, 0.8745], ["Te", 0.1255, 0.8745, 0.3745]]}, "notes_on_the_results": {"doubts": ["In HSE06 the program warned of a possible lower state, with a gap or unpaired spins, though true metals can get that warning too. None was searched for.", "The mean Hall coefficient's sign depends on the scattering: r²SCAN's for equal paths is the opposite of that for equal times, and so may be wrong.", "In r²SCAN its bands' parts of the mean Hall coefficient for equal paths nearly cancel, so unequal scattering could change even its sign."]}, "run_times": ["r²SCAN relaxation of the crystal, with a search for lower electronic states, in our DFT code (12 atoms): 158 s on 32 vCPUs (Intel Xeon).", "r²SCAN Fermi sheets at 295 K, with their orbits in a magnetic field, in our DFT code (12 atoms): 59 s on 16 vCPUs (AMD EPYC).", "r²SCAN Fermi sheets at 0 K, with their orbits in a magnetic field, in our DFT code, 2 runs (12 atoms): 32 to 41 s each on 16 vCPUs (AMD EPYC, Intel Xeon).", "PBEsol Fermi sheets at 295 K, with their orbits in a magnetic field, in our DFT code (12 atoms): 45 s on 16 vCPUs (AMD EPYC).", "LAK Fermi sheets at 295 K, with their orbits in a magnetic field, in our DFT code (12 atoms): 50 s on 16 vCPUs (AMD EPYC).", "HSE06 Fermi sheets at 295 K, with their orbits in a magnetic field, in our DFT code (12 atoms): 251 s on 16 vCPUs (Intel Xeon).", "r²SCAN with spin–orbit coupling Fermi sheets at 295 K, with their orbits in a magnetic field, in our DFT code, in which at least one calculation stopped for want of memory: 311 s on 16 vCPUs (AMD EPYC).", "r²SCAN with spin–orbit coupling Fermi sheets at 295 K, with their orbits in a magnetic field, in our DFT code (12 atoms): 100 s on 16 vCPUs (AMD EPYC 9755).", "r²SCAN with spin–orbit coupling Fermi sheets at 295 K, for the sum over their triangles, in our DFT code (12 atoms): 124 s on 16 vCPUs (AMD EPYC)."]}